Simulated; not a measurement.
{"formula": "AgSbS3", "space_group": "R-3", "property": "band gap", "method": {"name": "HSE06, without phonons or spin–orbit coupling, but for the values that name the coupling", "program": "dft", "known_error": "In our tests on 80 compounds of Cu or Ag, HSE06 missed the measured gap by 0.35 eV on average, and was usually too narrow."}, "notes": ["HSE06's band edges were sought on its k-mesh, at points where the ground state's bands lie at or near their edges, and where its own levels pointed to a narrower gap. So a place that symmetry doesn't fix is usually taken from those bands, and is only rough.", "The change that spin–orbit coupling makes to the gap is from HSE06 made self-consistent with it.", "Coordinates of k are in the reciprocal axes of the conventional cell."], "values": {"band_gap_eV": 0.98, "gap_type": "indirect", "valence_top_at": "near k = (0.07, −0.03, 0.65)", "conduction_bottom_at": "Γ", "least_direct_gap_eV": 1.05, "least_direct_gap_at": "Γ", "band_gap_with_spin_orbit_eV": 0.98, "least_direct_gap_with_spin_orbit_eV": 1.03}, "structure": {"cell": {"a": 6.477, "c": 18.053}, "sites": [["Ag", "6c", 0, 0, 0.0841], ["Sb", "6c", 0, 0, 0.3351], ["S", "18f", 0.0049, 0.3783, 0.9164]], "relaxed_in": "r²SCAN+rVV10", "starting_structure": "a calculated one from the Alexandria database"}, "ground_state": {"method": "r²SCAN+rVV10", "program": "dft", "energy_above_hull_meV_per_atom": 37, "band_gap_eV": 0.5, "band_gap_with_spin_orbit_eV": 0.49, "magnetic_order": "none"}, "notes_on_the_results": {"notes": ["At their nearest, the two edges' k-points lie 0.23 Å⁻¹ apart."]}, "run_times": {"this_property": ["HSE06 single point with band energies, 2 runs (10 atoms): 12 s (16 k-points, bands at 2 k-points) and 28 s (81 k-points, bands at 5 k-points) on 16 vCPUs (AMD EPYC).", "HSE06 single point (10 atoms, 81 k-points): 51 s on 16 vCPUs (AMD EPYC).", "HSE06+SOC single point with band energies (10 atoms, 16 k-points, bands at 2 k-points): 54 s on 16 vCPUs (AMD EPYC).", "Together these used 39 vCPU-minutes."]}}